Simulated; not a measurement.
{"formula": "CaAgAs", "space_group": "P4/nmm", "property": "relaxed structure and formation energy", "method": {"name": "r²SCAN", "program": "dft", "known_error": "On compounds other than oxides and halides in our tests, it missed measured formation enthalpies by 0.06 eV per atom and volumes by 1.6% on average. Its competing phases and elements may have used any of our builds. Put on one zero, their energies agreed within 0.13 meV per atom in nine of ten, but about one magnetic run in fifty ended in another state."}, "notes": ["A learned potential took the relaxation's first steps, and DFT finished it. No distortion of lower symmetry was looked for, except any that an order of spins or orbitals brings, so the crystal may be unstable against one.", "The hull is built from a list of measured and predicted phases of these elements, in the same method. Most of those were relaxed by a learned potential and then loosely by DFT, which in a few left the potential's cell as it was.", "In our tests the cohesive energies of 22 transition metals missed by 0.4 eV per atom on average, and a compound carries its elements' errors in proportion.", "The formation energy is relative to fcc Ca, fcc Ag and black As (not its usual form)."], "caution": "Some of these results are doubtful; see the notes after them.", "values": {"formation_energy_eV_per_atom": -0.851, "energy_above_hull_meV_per_atom": 51, "cohesive_energy_eV_per_atom": 3.46, "band_gap_eV": 0.16, "gap_is_direct": true, "least_direct_gap_eV": 0.16, "density_g_per_cm3": 5.63, "volume_Å3_per_atom": 21.9, "magnetic_order": "none", "dimensions_of_bonding": 3, "is_polar": false, "nearest_neighbours_Å": {"Ag–As": 2.82, "Ca–As": 3.01}, "neighbours": {"Ca": "5 As (1 at 3.01 and 4 at 3.06 Å) and 4 Ag at 3.19 Å", "Ag": "4 As at 2.82 Å, 4 Ag at 3.01 Å and 4 Ca at 3.19 Å [AgAs₄ tetrahedron, angles 98 to 115°]", "As": "4 Ag at 2.82 Å and 5 Ca (1 at 3.01 and 4 at 3.06 Å)"}, "shortest_distances_of_other_pairs_Å": {"Ca–Ca": 3.9}, "lowest_mixture_of_other_formulas": [{"formula": "CaAs", "space_group": "P-62m", "share_of_atoms": 0.667, "formation_energy_eV_per_atom": -1.288, "structure_is_from": "the Materials Project"}, {"formula": "Ag", "share_of_atoms": 0.333}], "energy_above_that_mixture_meV_per_atom": 7}, "measured": ["Measured on CaAgAs (P-62m): volume 21.32 Å³/atom (diffraction)."], "structure": {"origin_choice": 2, "cell": {"a": 4.26, "c": 7.242}, "sites": [["Ca", "2c", 0.25, 0.25, 0.3286], ["Ag", "2a", 0.75, 0.25, 0], ["As", "2c", 0.25, 0.25, 0.7445]], "relaxed_in": "r²SCAN", "before_relaxation": {"source": "a calculated one from the Alexandria database", "space_group": "P4/nmm", "origin_choice": 2, "cell": {"a": 4.293, "c": 7.276}, "sites": [["Ca", "2c", 0.25, 0.25, 0.3282], ["Ag", "2a", 0.75, 0.25, 0], ["As", "2c", 0.25, 0.25, 0.7441]]}}, "notes_on_the_results": {"notes": ["With a gap as narrow as this crystal's, r²SCAN can put the wrong valley lowest, as it does in Ge.", "Through its 5 As, Ca shares edges with 8 Ca and 4 Ag, and corners with 4 Ca (Ca–As–Ca 160°) and 12 Ag. Through its 4 As, Ag shares edges with 4 Ca and 4 Ag, and corners with 12 Ca and 4 Ag (Ag–As–Ag 98°).", "The crystal lies 51 meV per atom above another structure of this formula, a measured one (COD 7209305) in space group P-62m. That structure has a formation energy of −0.902 eV per atom and 21.4 Å³ per atom, and is listed with 9 atoms in its primitive cell. On its own mesh of k-points, that structure's gap is 0.3 eV in r²SCAN (a full calculation, which looks between those k-points, may find it up to 1 eV narrower, or closed).", "No moments survive from a start with parallel spins.", "The band gap is direct, at Γ.", "In r²SCAN, a gap as narrow as this crystal's is often half the real one, or less."]}, "run_times": {"relaxation_and_ground_state": ["The learned potential PET-MAD, first guess at the structure, which DFT may not use (6 atoms): 10 s on 4 vCPUs (AMD EPYC).", "r²SCAN single point, 5 runs (6 atoms): from 3 s (96 k-points, light settings) to 5 s (294 k-points) on 4 vCPUs (AMD EPYC), summing to 22 s.", "r²SCAN relaxation (6 atoms, 128 k-points, 5 steps): 7 s on 4 vCPUs (AMD EPYC).", "r²SCAN single point with band energies, 3 runs (6 atoms, 150 k-points): from 4 s (bands at 10 k-points) to 6 s (bands at 108 k-points) on 4 vCPUs (AMD EPYC), summing to 14 s.", "Together these used 3.5 vCPU-minutes."]}}